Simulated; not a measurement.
{"formula": "Ba6IrGa", "space_group": "Pm", "property": "relaxed structure and formation energy", "method": {"name": "r²SCAN", "program": "dft", "known_error": "On alloys and other crystals with few anions or none in our tests, it missed measured formation enthalpies by 0.05 eV per atom and volumes by 1.5% on average. Its competing phases and elements may have used any of our builds. Put on one zero, their energies agreed within 0.13 meV per atom in nine of ten, but about one magnetic run in fifty ended in another state."}, "notes": ["The values with spin–orbit coupling rest on a further run, with no atom moved and the spins started along c. All the others leave it out.", "The hull is built from a list of measured and predicted phases of these elements, in the same method. Most of those were relaxed by a learned potential and then loosely by DFT, which in a few left the potential's cell as it was.", "In our tests the cohesive energies of 22 transition metals missed by 0.4 eV per atom on average, and a compound carries its elements' errors in proportion.", "The states at the Fermi level are averaged over about 0.1 eV.", "A label such as Ba1 counts that element's sites, in the structure's order.", "The formation energy is relative to bcc Ba, fcc Ir and α-Ga.", "Our list of phases has no other structure of this formula, so none was compared.", "r²SCAN can give a metal moments that are too large, or that the real one lacks, and can choose the wrong order."], "values": {"formation_energy_eV_per_atom": -0.196, "energy_above_hull_meV_per_atom": 77, "cohesive_energy_eV_per_atom": 2.97, "band_gap_eV": 0.0, "states_at_fermi_level_per_eV_per_atom": 0.75, "unenhanced_sommerfeld_coefficient_mJ_per_K2_per_mol_of_atoms": 1.77, "density_g_per_cm3": 4.56, "volume_Å3_per_atom": 49.38, "magnetic_order": "antiferromagnetic", "kind_of_order_is_decided_in_this_method": true, "net_moment_μB_per_formula_unit": 0.0, "formation_energy_with_spin_orbit_eV_per_atom": -0.188, "band_gap_with_spin_orbit_eV": 0.0, "states_at_fermi_level_with_spin_orbit_per_eV_per_atom": 0.78, "dimensions_of_bonding": 3, "is_polar": true, "nearest_neighbours_Å": {"Ir–Ga": 2.5, "Ba–Ir": 2.94, "Ba–Ga": 3.41, "Ba–Ba": 3.75}, "neighbours": {"Ba1": "1 Ir at 2.94 Å, 2 Ga at 3.41 Å and 9 Ba at 3.79 to 4.52 Å", "Ba2": "2 Ga at 3.70 Å, 6 Ba (2 at 3.79 to 3.87 and 4 at 4.39 to 4.41 Å) and 1 Ir at 4.15 Å", "Ba3": "1 Ir at 3.03 Å, 2 Ga at 3.48 Å and 7 Ba at 3.87 to 4.41 Å", "Ba4": "2 Ir at 3.58 Å, 9 Ba at 3.75 to 4.97 Å and 1 Ga at 3.76 Å", "Ba5": "2 Ir at 3.38 Å, 1 Ga at 3.52 Å and 8 Ba at 3.75 to 4.76 Å", "Ba6": "11 Ba at 4.31 to 4.88 Å", "Ir": "2 Ga at 2.50 Å (124° apart) and 6 Ba at 2.94 to 3.58 Å", "Ga": "2 Ir at 2.50 Å (124° apart) and 8 Ba at 3.41 to 3.76 Å"}, "lowest_mixture_of_other_formulas": [{"formula": "Ba6Ir", "space_group": "Pnma", "share_of_atoms": 0.681, "formation_energy_eV_per_atom": -0.181, "structure_is_from": "Alexandria"}, {"formula": "Ba8Ga7", "space_group": "P2_13", "share_of_atoms": 0.208, "formation_energy_eV_per_atom": -0.468, "structure_is_from": "the Materials Project"}, {"formula": "Ba2IrGa", "space_group": "R3m", "share_of_atoms": 0.111, "formation_energy_eV_per_atom": -0.464, "structure_is_from": "OQMD"}], "energy_above_that_mixture_meV_per_atom": 77}, "structure": {"cell": {"a": 9.154, "b": 4.408, "c": 9.861, "beta": 96.87}, "sites": [["Ba", "1a", 0, 0, 0], ["Ba", "1a", 0.0178, 0, 0.3862], ["Ba", "1a", 0.4419, 0, 0.3982], ["Ba", "1b", 0.2924, 0.5, 0.8118], ["Ba", "1b", 0.5965, 0.5, 0.1022], ["Ba", "1b", 0.7641, 0.5, 0.6636], ["Ir", "1a", 0.3156, 0, 0.1], ["Ga", "1b", 0.2316, 0.5, 0.1818]], "relaxed_in": "r²SCAN", "before_relaxation": {"source": "a calculated one from the Alexandria database", "space_group": "Amm2", "cell": {"a": 4.363, "b": 12.609, "c": 14.243}, "sites": [["Ba", "2a", 0, 0, 0], ["Ba", "2b", 0.5, 0, 0.2699], ["Ba", "4d", 0, 0.2126, 0.7997], ["Ba", "4e", 0.5, 0.1519, 0.5627], ["Ir", "2a", 0, 0, 0.6949], ["Ga", "2b", 0.5, 0, 0.7843]]}}, "notes_on_the_results": {"notes": ["DFT reaches this structure both by itself and after a learned potential has taken the relaxation's first steps. No distortion of lower symmetry was looked for, except any that an order of spins or orbitals brings, so the crystal may be unstable against one.", "The crystal's relaxation began in space group Amm2 with 8 atoms in the primitive cell, and didn't keep that symmetry."]}, "run_times": {"relaxation_and_ground_state": ["The learned potential PET-MAD, first guess at the structure, which DFT may not use (8 atoms): 14 s on 4 vCPUs (AMD EPYC).", "r²SCAN single point, 7 runs (8 atoms): from 19 s (90 k-points, light settings) to 3.7 min (90 k-points, spin-polarised, light settings) on 4 vCPUs (Intel Xeon), summing to 13 min.", "r²SCAN single point, 7 runs (16 atoms, spin-polarised, light settings): from 47 s (48 k-points) to 1.8 min (45 k-points) on 16 vCPUs, summing to 9.2 min.", "r²SCAN relaxation, 9 runs: from 16 s (8 atoms, 224 k-points, 3 steps) to 7.7 min (16 atoms, 56 k-points, spin-polarised, 9 steps) on 16 vCPUs, summing to 22 min.", "r²SCAN single point with band energies (16 atoms, 120 k-points, bands at 109 k-points, spin-polarised): 10 min on 16 vCPUs (Intel Xeon).", "r²SCAN single point with density of states (16 atoms, 30 k-points, 240-point k-mesh for the density of states, spin-polarised): 2.1 min on 16 vCPUs (Intel Xeon).", "r²SCAN+SOC single point with density of states (16 atoms, 30 k-points, 240-point k-mesh for the density of states): 9.6 min on 16 vCPUs (Intel Xeon).", "Together these used 15 vCPU-hours."]}}